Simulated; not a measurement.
{"film": "amorphous Ga–Zn oxide (Ga:Zn = 2:1)", "defect": "one added H", "method": "Plane-wave PAW DFT in VASP 6.6.1, with the potentials In_d, Ga_d_GW, Zn, O and H, at 450 eV, in a periodic amorphous cell of about 72 metal atoms, made self-consistent at the one k-point (¼, ¼, ¼). Each run begins with a rough one in PBEsol, which in a charged cell gives a BRMIX warning, as it starts from neutral atoms. Every run is a single point at a structure that r²SCAN relaxed in our DFT code, in a cell that a learned potential had quenched. A defect's structure is a minimum from a search about one site. It needn't be the lowest there, nor its charge the stable one. The cell has one defect for about 100 O, and a uniform background cancels any charge. Its O are matched to the perfect film's by the least movement, which also names any vacant site, and a distance from the defect is from the nearest of that site and its H. The O K edge is the absorption of X-rays by one O's 1s electron, in the dipole approximation, as the mean of three polarisations. The cell is made self-consistent, without spin, with a whole 1s electron or half of one taken from that O and from the cell, in the meta-GGA r²SCAN or LAK. With that density held, the empty levels are found at four special k-points. A line's energy is its level, plus the cost in total energy of the whole hole in the same functional, plus one constant for each method, which puts crystalline ZnO's highest peak at 537.6 eV, the median of seven published spectra, which span 1.1 eV. Lines are Gaussians, 1 eV wide at half height, and there are no vibrations or excitations of a second electron. Everything is for 528 to 548 eV. The edge is where the cross-section first reaches 0.25 Mb, the mean energy is weighted by it, and a peak is a maximum that stands out by 3% of the highest. An initial-state shift is the depth of r²SCAN's 1s level with no hole, less the mean in the perfect cell. For that, the levels of the half of the atoms that lie furthest from the defect are aligned with the perfect cell's. The O is the hydroxyl's, or at a vacancy the one within 4 Å whose level the vacancy changes most, up or down. It's compared with the O at the same site of the perfect film. A film's spectrum would be the mean over all its O. The initial-state shifts aren't corrected for the charged defect's periodic images or background. In, Ga and Zn count as bonded to O within 2.65, 2.35 and 2.5 Å, and to H within 2.45, 2.2 and 2.25, and H to O within 1.3.", "film's_making": "The film is modelled by 8 cubic, periodic and stoichiometric cells of 168 atoms, with no surface and no hydrogen of their own. A learned potential cooled each from a melt, at 10 K/ps from 1,900 to 700 K, at no pressure. r²SCAN relaxed the cells to zero pressure, though a cube keeps a shear stress of about 1 GPa, and aged them: it put a vacancy (neutral, and +2) or a proton at each O, or a hydride beside each metal atom, relaxed, undid that and relaxed again, and kept any form that was over 0.04 eV lower with no O–O or metal–metal bond. A wider search can still find lower ones. A sputtered or ALD film isn't made so, and its structure may differ.", "known_errors": "At three sites in r²SCAN with a whole hole, a 3×3×3 mesh in place of the four k-points changed the cross-section by 1% on average, and moved the edge and peaks by at most 0.1 eV, though a faint peak can come or go. No larger cell was tried, and no second code has repeated a spectrum.", "lab_check": "Six measured peaks of crystalline β-Ga₂O₃, In₂O₃ and Mg(OH)₂ were compared with our nearest ones. On the scale that we had fixed beforehand, from the highest peaks of ZnO and MgO, r²SCAN's with a whole hole were 1.0 eV off on average, or 30% of the peaks' spacing, which misses our bar of 15%. That matched different peaks of MgO, so after seeing the spectra we set the scale here on ZnO alone. On it the miss is 0.5 eV (15%) with a whole hole in either functional, which is no fresh test. Half a hole does as well on the oxides, but gives no separate first peak in the hydroxide. The heights weren't checked, and we found no measured spectrum of a film like these or of a defect.", "series": "O K edges: added H atoms in amorphous Ga–Zn oxide (Ga:Zn = 2:1)", "cell": {"name": "cell 2, site 149", "atoms_with_no_defect": "Ga48 Zn24 O96", "side_Å": 12.77, "film's_density_g/cm³": 5.08}, "charge": "+1", "hydrogen_is": "a hydroxyl", "atoms_within_4_Å_of_the_defect_or_described_below,_by_their_numbers_in_this_cell,_xyz_in_Å": "H 168: 0.00 0.00 0.00; O 140: -0.83 0.55 0.34; O 142: 1.16 -0.84 -0.16; Ga 10: -0.20 0.55 2.12; Ga 7: -2.03 0.24 -1.09; O 149: -1.36 -1.49 -1.52; Ga 45: 0.57 -2.56 -0.23; Ga 4: 2.60 -0.02 -0.91; O 162: 1.54 1.25 2.12; O 84: -0.38 -1.11 2.77; O 90: -1.23 1.11 -2.50; O 166: 1.86 1.34 -2.14; O 102: -0.97 -3.04 0.67; Ga 40: 0.46 0.97 -3.25; Ga 25: -0.20 -2.00 -2.95; O 81: 3.26 1.53 -0.14; Zn 64: -2.00 -2.01 2.23; O 128: -1.16 1.77 3.11; O 73: 1.02 -0.79 -3.58; Zn 69: 2.98 -0.06 2.40; Ga 15: -2.36 -2.96 -0.71; O 95: 0.64 -3.30 -1.95; O 120: 1.28 3.69 0.08; O 85: -3.83 0.05 -0.98; Ga 47: 1.91 3.04 1.73", "O": "atom 140", "is": "a hydroxyl's O", "neighbours_(and_how_many_O_each_metal_has)": "Ga at 1.89 Å (4 O), Ga at 1.89 Å (4 O); H at 1.048 Å", "from_the_defect_Å": 1.05, "in_the_perfect_film": "Ga at 1.81 Å (4 O), Ga at 1.83 Å (4 O), Zn at 2.05 Å (5 O)", "moved_from_there_Å": 0.54, "initial-state_shift_in_r²SCAN_eV": 0.47, "of_which_the_change_from_the_perfect_film_eV": 1.02, "absorption_in_the_perfect_film": {"cross-section_in_Mb_at_every_0.5_eV_from_528_eV": {"r²SCAN, whole hole": "0.00 0.00 0.00 0.00 0.00 0.00 0.01 0.04 0.11 0.24 0.41 0.65 0.88 1.00 0.99 0.92 0.97 0.99 0.95 0.87 0.75 0.66 0.62 0.60 0.64 0.67 0.60 0.50 0.44 0.43 0.42 0.37 0.30 0.25 0.25 0.26 0.29 0.33 0.37 0.40 0.43", "r²SCAN, half a hole": "0.00 0.00 0.00 0.00 0.00 0.01 0.03 0.07 0.13 0.21 0.33 0.49 0.67 0.83 0.85 0.90 1.01 1.10 1.16 1.07 0.93 0.84 0.78 0.78 0.88 0.92 0.80 0.67 0.65 0.61 0.54 0.43 0.34 0.31 0.31 0.32 0.36 0.40 0.42 0.45 0.47", "LAK, whole hole": "0.00 0.00 0.00 0.00 0.00 0.00 0.01 0.05 0.13 0.26 0.42 0.67 0.91 1.02 0.98 0.90 0.97 0.99 0.92 0.80 0.68 0.61 0.58 0.56 0.60 0.63 0.56 0.48 0.44 0.43 0.41 0.36 0.30 0.25 0.24 0.26 0.28 0.33 0.38 0.40 0.42"}, "peaks_in_eV_(and_Mb)": {"r²SCAN, whole hole": "534.7 (1.01), 536.3 (0.99), 540.4 (0.67)", "r²SCAN, half a hole": "536.9 (1.16), 540.3 (0.93)", "LAK, whole hole": "534.6 (1.02), 536.3 (1.00), 540.4 (0.64)"}, "edge_eV": {"r²SCAN, whole hole": 532.54, "r²SCAN, half a hole": 532.68, "LAK, whole hole": 532.48}, "mean_energy_eV": {"r²SCAN, whole hole": 538.73, "r²SCAN, half a hole": 539.19, "LAK, whole hole": 538.69}}, "absorption_with_the_defect": {"cross-section_in_Mb_at_every_0.5_eV_from_528_eV": {"r²SCAN, whole hole": "0.00 0.00 0.00 0.00 0.00 0.00 0.00 0.00 0.00 0.02 0.06 0.16 0.32 0.52 0.73 0.82 0.86 0.87 0.86 0.91 1.09 1.18 1.07 1.11 1.20 1.10 0.93 0.85 0.74 0.60 0.51 0.45 0.40 0.35 0.30 0.29 0.30 0.31 0.32 0.32 0.33", "r²SCAN, half a hole": "0.00 0.00 0.00 0.00 0.00 0.00 0.00 0.00 0.01 0.03 0.08 0.16 0.25 0.38 0.52 0.64 0.73 0.75 0.79 0.85 0.98 1.02 0.94 0.95 1.01 1.06 1.09 1.22 1.33 1.25 1.03 0.82 0.63 0.47 0.41 0.41 0.40 0.39 0.39 0.37 0.39", "LAK, whole hole": "0.00 0.00 0.00 0.00 0.00 0.00 0.00 0.00 0.00 0.02 0.06 0.15 0.30 0.48 0.71 0.85 0.88 0.89 0.87 0.91 1.06 1.11 1.00 1.04 1.17 1.09 0.92 0.83 0.72 0.58 0.50 0.46 0.41 0.36 0.31 0.29 0.31 0.31 0.32 0.33 0.33"}, "peaks_in_eV_(and_Mb)": {"r²SCAN, whole hole": "538.4 (1.19), 540.0 (1.20)", "r²SCAN, half a hole": "538.3 (1.03), 542.0 (1.33)", "LAK, whole hole": "538.4 (1.12), 540.0 (1.17)"}, "edge_eV": {"r²SCAN, whole hole": 533.79, "r²SCAN, half a hole": 533.99, "LAK, whole hole": 533.84}, "mean_energy_eV": {"r²SCAN, whole hole": 539.72, "r²SCAN, half a hole": 540.47, "LAK, whole hole": 539.74}}, "change_from_the_perfect_film_eV": {"edge": {"r²SCAN, whole hole": 1.25, "r²SCAN, half a hole": 1.31, "LAK, whole hole": 1.36}, "mean energy": {"r²SCAN, whole hole": 0.98, "r²SCAN, half a hole": 1.28, "LAK, whole hole": 1.05}}, "run_times": ["r²SCAN ground state, with core levels and field gradients, in VASP, 2 runs (168 to 169 atoms): 451 to 770 s each on 16 vCPUs (AMD EPYC, Intel Xeon).", "r²SCAN single point with a core hole, and its absorption at that density, in VASP, 2 runs (168 to 169 atoms): 1,696 to 1,990 s each on 16 vCPUs (Intel Xeon).", "r²SCAN single point with half a core hole, and its absorption at that density, in VASP, 2 runs (168 to 169 atoms): 1,914 to 2,445 s each on 16 vCPUs (AMD EPYC, Intel Xeon).", "LAK single point with a core hole, and its absorption at that density, in VASP, 2 runs (168 to 169 atoms): 1,462 to 2,048 s each on 16 vCPUs (Intel Xeon).", "LAK ground state, with core levels and field gradients, in VASP, 2 runs (168 to 169 atoms): 470 to 579 s each on 16 vCPUs (AMD EPYC, Intel Xeon)."]}